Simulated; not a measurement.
{"formula": "C16H34Cu2N8O2PtS4", "space_group": "P-1", "property": "effective masses", "method": {"name": "r²SCAN+rVV10 without spin–orbit coupling or phonons, as the bare bands' conductivity masses, averaged over each edge's carriers at 300 K", "program": "The DFT code and BoltzTraP2 26.3.1", "known_error": "We have no test on magnets or on bands as narrow as its electrons' and holes', whose masses depend strongly on the functional, and whose real carriers often hop as small polarons."}, "notes": ["A carrier's mass is the harmonic mean over directions.", "The distance to the next band is the least at one k-point, among the states within 0.1 eV of the edge.", "A density-of-states mass is that of one band with both spins which would hold as many carriers.", "The moments are held in their order, which a real crystal may have lost at 300 K. Another order, even of nearly the same energy, can halve or double a heavy mass.", "Values are capped at 50 mₑ. A heavier mass is only rough, and the interpolation's noise can make it far too light.", "Coordinates of k are in the reciprocal axes of the conventional cell.", "The remaining notes are on the crystal's structure and ground state.", "r²SCAN binds monovalent Cu in oxides too weakly against divalent Cu and the metal, by about 0.1 eV for each Cu atom in our test against measurement. So it makes Cu₂O unstable against CuO and Cu, though the real one is stable.", "Without a U, the gap in r²SCAN+rVV10 of a compound with moments on an open d shell can be several times too narrow.", "r²SCAN+rVV10 can choose the wrong magnetic order, or give one to a crystal that really has none."], "caution": "Some of these results are doubtful; see the notes after them.", "structure": {"cell": {"a": 8.502, "b": 8.776, "c": 9.904, "alpha": 72.89, "beta": 68.71, "gamma": 89.32}, "sites": [["N", "2i", 0.171, 0.7062, 0.6121], ["N", "2i", 0.3117, 0.7264, 0.1826], ["N", "2i", 0.3763, 0.6366, 0.7859], ["N", "2i", 0.4309, 0.1712, 0.5919], ["H", "2i", 0.0272, 0.5, 0.6364], ["H", "2i", 0.046, 0.5615, 0.8366], ["H", "2i", 0.0676, 0.3184, 0.4057], ["H", "2i", -0.0087, 0.7612, 0.802], ["H", "2i", 0.1084, 0.64, 0.45], ["H", "2i", 0.0822, 0.932, 0.5529], ["H", "2i", 0.2261, 0.4139, 0.9118], ["H", "2i", 0.1823, 0.7154, 0.9492], ["H", "2i", 0.3165, 0.4964, 1.0155], ["H", "2i", 0.2498, 0.8879, 0.4016], ["H", "2i", 0.2956, 0.94, 0.5432], ["H", "2i", 0.2806, 0.8594, 0.7691], ["H", "2i", 0.4451, 0.4086, 0.8772], ["H", "2i", 0.3629, 0.3518, 0.259], ["H", "2i", 0.3854, 0.5851, 0.3457], ["H", "2i", 0.4397, 0.1641, 0.3166], ["H", "2i", 0.4821, 0.26, 0.1193], ["Cu", "2i", 0.3983, 0.6007, 0.5857], ["Pt", "1a", 0, 0, 0], ["C", "2i", 0.0522, 0.6266, 0.5709], ["C", "2i", 0.0969, 0.6873, 0.7768], ["C", "2i", 0.2018, 0.8776, 0.5222], ["C", "2i", 0.2327, 0.7332, 0.8263], ["C", "2i", 0.2931, 0.1806, 0.6718], ["C", "2i", 0.3386, 0.4791, 0.905], ["C", "2i", 0.2891, 0.8541, 0.1178], ["C", "2i", 0.4669, 0.2794, 0.2275], ["O", "2i", 0.3943, 0.5063, 0.4341], ["S", "2i", 0.0958, 0.2064, 0.7691], ["S", "2i", 0.2607, 0.0351, 0.0222]], "relaxed_in": "r²SCAN+rVV10", "starting_structure": "a measured one from the Crystallography Open Database"}, "values": {"electron_mass_mₑ": 28, "electron_masses_by_direction_mₑ": {"at 10° from [1−10]": 11, "at 10° from [110]": "over 50", "at 7° from the normal to the ab plane": "over 50"}, "electron_density_of_states_mass_mₑ": 7.5, "effective_density_of_conduction_states_at_300_K_per_cm3": 5.1e+20, "conduction_bottom_at": "zone-boundary point k = (0.5, 0, 0.5)", "distance_to_the_next_conduction_band_of_its_spin_eV": 0.12, "distance_to_the_conduction_bottom_of_the_other_spin_eV": 0.24, "hole_mass_mₑ": 17, "hole_masses_by_direction_mₑ": {"at 5° from [1−10]": 8.2, "at 7° from c": 21, "at 20° from [11−1]": "over 50"}, "hole_density_of_states_mass_mₑ": 6.6, "effective_density_of_valence_states_at_300_K_per_cm3": 4.2e+20, "valence_top_at": "zone-boundary point k = (0.5, 0, 0.5)", "distance_to_the_next_valence_band_of_its_spin_eV": 0.19, "distance_to_the_valence_top_of_the_other_spin_eV": 0.39}, "ground_state": {"method": "r²SCAN+rVV10", "program": "dft", "energy_above_hull_meV_per_atom": 211, "magnetic_order": "ferromagnetic", "kind_of_order_is_decided_in_this_method": false}, "notes_on_the_results": {"notes": ["Electrons, whose edge lies at the zone-boundary point k = (0.5, 0, 0.5): 11.1 mₑ at 10° from [1−10], 69 at 10° from [110] and 360 at 7° from the normal to the ab plane, with a harmonic mean of 28.1. Their density-of-states mass, that of one band with both spins which would hold as many carriers as all their valleys do, is 7.49 mₑ. At the edge's own wavevector, the next band of its spin lies 0.24 eV higher. Among the states within 0.1 eV of the edge, that vertical distance falls to about 0.12 eV. The other spin's edge lies about 0.24 eV higher.", "Holes, whose edge lies at the zone-boundary point k = (0.5, 0, 0.5): 8.24 mₑ at 5° from [1−10], 20.8 at 7° from c and 130 at 20° from [11−1], with a harmonic mean of 16.9. Their density-of-states mass, that of one band with both spins which would hold as many carriers as all their valleys do, is 6.58 mₑ. At the edge's own wavevector, the next band of its spin lies 0.34 eV lower. Among the states within 0.1 eV of the edge, that vertical distance falls to about 0.19 eV. The other spin's edge lies about 0.39 eV lower.", "The gap of these bands, 1.54 eV, is well under HSE06's, 3.19, but HSE06 can overstate the gaps of such compounds, so either may be the nearer.", "The remaining notes are on the crystal's structure and ground state.", "The crystal's relaxation moved far from the starting structure.", "Its volume ends 8% smaller than in the measured structure from which it began. The calculation leaves out thermal and zero-point expansion.", "The magnetic order is undecided, since the lowest states are too close to rank with confidence.", "The gap depends on the order: in r²SCAN+rVV10 and on the same k-points, another state, with opposed spins and no net moment, has a gap that is 0.06 eV wider."]}, "run_times": {"this_property": ["r²SCAN+rVV10 single point with band energies, 5 runs (67 atoms, 96 k-points, spin-polarised): from 62 s (bands at 1 k-point) to 4.3 min (bands at 320 k-points) on 16 vCPUs, summing to 14 min.", "BoltzTraP2, band interpolation and Boltzmann transport (67 atoms, 8 bands, 146 irreducible k-points): 4 s on 4 vCPUs (AMD EPYC).", "Together these used 3.7 vCPU-hours."]}}